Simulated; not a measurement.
{"formula": "Cu4SnSb", "space_group": "F-43m", "property": "optical response and colour of a metal", "method": {"name": "r²SCAN", "program": "dft", "known_error": "In our tests on 21 metals, its reflectance near 633 nm missed the measured one by 4 percentage points in the median, but by 19 to 28 in copper, TiN and AuAl₂, and in an earlier test by 38 in VN."}, "notes": ["The spectrum is that of independent particles, without local fields or spin–orbit coupling. The free electrons' damping isn't calculated, but taken as 0.1 eV. The transitions between bands are smeared by 0.1 eV, and their lifetimes, which would smooth peaks and dips, are left out.", "A reflectance is a flat surface's at normal incidence, and the colour is that of its mirror reflection in daylight. They and ε are means over polarisations. The film is free-standing and has that mean ε, and the sunlight is AM1.5G. The sphere is far smaller than the wavelength, and a value for a range is a mean over photon energy.", "r²SCAN puts the filled d bands of Cu too high, so any transitions from them begin too low, in a true metal by some tenths of an eV.", "The lowest plasmon is taken as the first energy at which ε₁ rises through zero with an ε₂ under 2, or under 5 if that zero is sharp. The strongest peak of energy loss can lie far higher. Over 8 eV ε₁ often grazes zero, so the plasmon can be many eV wide, and another zero could have counted. Its energy hasn't been tested against measurement."], "values": {"unscreened_plasma_energy_of_free_electrons_eV": 7.4, "lowest_plasmon_eV": 14.77, "interband_onset_eV": null, "reflectance_percent": {"450 nm": 68, "550 nm": 72, "633 nm": 71, "650 nm": 70}, "permittivity_at_633_nm": {"ε1": -16, "ε2": 37}, "interband_ε2": {"0.5 eV": 84, "0.75 eV": 41, "1 eV": 24, "1.25 eV": 19, "1.5 eV": 22, "2 eV": 33, "3 eV": 14, "5 eV": 6.9}, "plasmonic_quality_−ε1/ε2_at_633_nm": 0.45, "colour_CIELAB": {"L*": 88, "a*": -1, "b*": 3, "C*": 3}, "sunlight_absorbed_by_an_opaque_piece_percent": 26, "daylight_through_a_10_nm_film_percent": 14, "absorption_of_a_small_sphere_in_water_um2_per_um3": {"400 to 700 nm": 10, "700 to 1350 nm": 3.9}, "mean_interband_ε2_from_800_to_2500_nm": 33}, "structure": {"cell": {"a": 7.209}, "sites": [["Cu", "16e", 0.6251, 0.6251, 0.6251], ["Sn", "4a", 0, 0, 0], ["Sb", "4c", 0.25, 0.25, 0.25]], "relaxed_in": "r²SCAN", "starting_structure": "a calculated one from the Alexandria database"}, "ground_state": {"method": "r²SCAN", "program": "dft", "energy_above_hull_meV_per_atom": 167, "magnetic_order": "none"}, "notes_on_the_results": {"notes": ["With the transitions between bands, the lowest plasmon lies at 14.77 eV, where the mean ε₁ rises through zero and ε₂, with the free electrons' part, is 0.61.", "Up to 8 eV, the mean ε₂ of the transitions between bands has a local peak of 38 at 1.8 eV. It is already over 1 at 0.3 eV, the lowest energy that is looked at, so no onset is given. A clear window, in which it stays under 1 just above the plasmon, is looked for only where the plasmon lies under 5 eV.", "Between 0.5 and 5 eV, a small sphere of it in water absorbs with its most prominent peak at 1.48 eV, where its cross-section for each volume is 6.6 μm² per μm³ and ε is −7.9 + 23i. By 5 eV that cross-section has risen further, to 74. The sphere's plasmon needs ε₁ near −3.5 and a small ε₂."]}, "run_times": {"this_property": ["r²SCAN single point with independent-particle optics (6 atoms, 9×9×9 k-mesh, 84 bands, k·p interpolation between the k-points): 54 s on 4 vCPUs (Intel Xeon)."]}}